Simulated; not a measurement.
{"formula": "VPd3", "space_group": "I4/mmm", "property": "magnetocrystalline anisotropy and orbital moments", "method": {"name": "r²SCAN with spin–orbit coupling, in the projected form, by second variation, summed by tetrahedra", "program": "dft", "known_error": "On 20 ferromagnetic metals in our tests, given their measured structures and orders, it had the measured easy direction for 16 and the anisotropy constant within a factor of two for 10, but another order can reverse its sign. r²SCAN has no unique form for spins that can tilt. On 60 random magnets with small cells, in the DFT code but with smearing, older PAW data and coarser k-meshes, the spin–orbit part in its multicollinear form, which we trust less, differed from the projected form's by a median of 21%, and had the other sign for 6. In the projected form, second variation came within 10% of self-consistent runs for 56 of the 58 of those that had both."}, "notes": ["The anisotropy is for 0 K, and includes the dipolar energy. We haven't tested the orbital moments against measurements.", "An element's sites are numbered as they come in the structure.", "The remaining notes are on the crystal's structure and ground state.", "r²SCAN can give a metal moments that are too large, or that the real one lacks, and can choose the wrong order."], "values": {"anisotropy_constant_MJ_per_m3": 0.37, "anisotropy_energy_meV_per_magnetic_atom": 0.13, "easy_axis": "[1 −1 0]", "hard_axis": "[110]", "direction_is_clear_of_the_k_point_error": true, "orbital_moments_μB": {"spins along [1 −1 0]": {"V": 0.016, "Pd1": -0.01}, "spins along c": {"V": 0.009, "Pd1": 0.003}}}, "structure": {"cell": {"a": 3.849, "c": 7.826}, "sites": [["V", "2a", 0, 0, 0], ["Pd", "2b", 0, 0, 0.5], ["Pd", "4d", 0, 0.5, 0.25]], "relaxed_in": "r²SCAN", "starting_structure": "a measured one from the Crystallography Open Database"}, "ground_state": {"method": "r²SCAN", "program": "dft", "energy_above_hull_meV_per_atom": 0, "magnetic_order": "antiferromagnetic"}, "notes_on_the_results": {"notes": ["In the calculated order, spins are opposed in all of the V–V pairs at 3.85 Å and in half at 4.77 Å. The real crystal's pattern can be another.", "Spin–orbit coupling is added to the collinear state by second variation. In r²SCAN the spin moments within atomic spheres are V ±1.62, Pd1 ±0.06 μB.", "The easiest direction is [1 −1 0]. Spins along c cost 0.133 meV per magnetic atom more, and along [110], the hardest, 0.160. The barrier between the first two is K = 0.369 MJ/m³, to within about 0.040 from the k-points and how they are summed. The order has less symmetry than the crystal, and this is for the domain whose spins are reversed by the shortest step along [1 −1 1] and kept by that along [111].", "In meV per magnetic atom, the energy along c less that along [1 −1 0] is made of +0.148 from spin–orbit coupling in second variation with smearing, −0.006 from removing the smearing and −0.009 from the dipolar fields between the atoms (without a sample's shape). Half the change in each element's spin–orbit energy is V −0.009, Pd +0.164. That splits what two elements cause together equally between them, and would add up to the first part if second order were exact.", "Orbital moments are means over a site's atoms, projected on orthogonalised (Löwdin) atomic orbitals, in second variation, and positive where parallel to the atom's spin.", "The dipolar part is summed over the spin density of the run without spin–orbit coupling. It leaves out each atom's field on itself, taking an atom to be all the points that lie nearest to it. With touching spheres as the atoms, it would be −0.008 meV per magnetic atom, in place of −0.009.", "In its projected form, r²SCAN sees the spin density only along the direction that is being tested, so a tilt of the spins away from that direction has no exchange field.", "The finest k-mesh has 3,072 points. The directions' energies are summed on it by tetrahedra, which have no smearing but converge more slowly with the k-mesh. The density, the spin and orbital moments and the elements' shares have a Gaussian smearing of 0.1 eV. The PAW data and the cutoff, of 429 eV, are the defaults of the DFT code."]}, "run_times": {"this_property": ["r²SCAN single point (8 atoms, 384 k-points, spin-polarised): 25 s on 4 vCPUs (Intel Xeon).", "NumPy and SciPy, dipolar sum over the spin density: 3 s on 4 vCPUs (Intel Xeon).", "r²SCAN single point with force-theorem magnetic anisotropy, continued from the converged state (8 atoms, 384 k-points, 3,072-point k-mesh for the non-self-consistent bands, spin-polarised): 3.4 min on 4 vCPUs (Intel Xeon).", "Together these used 15 vCPU-minutes."]}}